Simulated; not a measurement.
{"step": "Rh(CH2CHCCH2)(Cp)* → Rh(Cp)* + CH2CHCCH2*", "abbreviations": {"Cp": "cyclopentadienyl, C5H5"}, "face": "Rh(111)", "about": "Part of a network of reactions for the thermal atomic layer deposition of Rh on itself. The slab was cut from the crystal at rev-vdW-DF2's lattice (a = 3.811 Å), and is 6.6 Å thick, with its lowest 50% of atoms held. In rev-vdW-DF2's tests of this slab with Cl, CO and an adatom, a finer k-mesh than the energies' moved an energy of adsorption by up to 0.01 eV (0.6%), a wider cell (where the site was the same) by 0.04 eV (2.1%), and more held layers by 0.06 eV (3.0%), where the percentages are of those energies' mean size. The clean slab has no moment in rev-vdW-DF2, but r²SCAN+rVV10 has a magnetic state that is 3 meV an atom lower, which isn't used.", "method": "Plane-wave PAW DFT in our DFT code. rev-vdW-DF2 made the structures and vibrations, from starts that learned potentials proposed, and r²SCAN+rVV10, optB88-vdW and RPBE are single points on those structures. optB88-vdW is close kin to rev-vdW-DF2, so their agreement shows little, and RPBE has no dispersion, so it binds large fragments too weakly. A star marks what is adsorbed. Each fragment is alone in its cell on a clean face, where a film that grows is crowded and rough. Energies are electronic, with no zero-point energy unless they say so. The slab is Rh100, with its lowest 50 atoms held, in a cell of 1.57 nm² by 25 Å, with a dipole correction. Its k-mesh is 2×2 shifted for structures and 3×3 for energies, which are extrapolated from a Gaussian smearing of 0.2 eV. Each energy had a search for lower electronic states. rev-vdW-DF2's also tested for a magnet, and the other methods have spin only where it found one. Wavenumbers are with the slab held still, so by the reduced mass the stretch of a bond to one of its atoms is too low, by up to about half where that atom is much the lighter. Reactants and products are each at their lowest found, and apart, from runs that aren't among those timed here. Atoms count as bonded within 1.22 times the sum of their covalent radii plus 0.1 Å, and hollows of different stacking aren't told apart.", "search": "The learned potential PET-MAD began 32 scans, and refined the lowest, which it also tried at 24 other places. Another learned potential climbed from 32 copies of the lowest tops. DFT tried 3 of the lowest paths, and a lower one may exist. Moves between sites and conformers are taken to be faster than the step. One calculator jumped between all these structures, which is the likely cause of any warning on its trajectory's energy.", "known_errors": ["Against 15 barriers of small molecules on Ru, Rh, Ir and NiAl, derived from measurements (three are those of functionals that match molecular beams, one of them RPBE), the mean absolute error was 0.41 eV (46% of the mean size) in rev-vdW-DF2, 0.50 (55%) in r²SCAN+rVV10, 0.35 (39%) in optB88-vdW and 0.16 (18%) in RPBE. On average rev-vdW-DF2 put the 7 from the gas 0.56 eV (77%) too low, the 5 splittings on the surface 0.29 eV (31%) too low and the 3 recombinations 0.28 eV (22%) too high. In rev-vdW-DF2, 29 differences between them of over 0.2 eV (0.87 on average) were 58% off, and 86% had the right sign. So rev-vdW-DF2 missed our pass mark (0.2 eV and 25%, with differences under 50% off and 85% right in sign). RPBE met it. Trends between faces are barely tested. No measured case had a halogen, a precursor or a large ligand, or was on Mo or a silicide.", "In all 26 whole reactions that were checked against tabulated enthalpies (of metal halides, carbonyls and RuO₄), all four methods put the way from the gaseous precursor to the film too far uphill, by a mean 1.6 to 1.9 eV a molecule (47% to 57% of the mean size). Their spread doesn't show this error, and how it's shared among the steps is unknown.", "A random 162 steps were searched again on PET-MAD alone, about three times as hard and from another seed. In rev-vdW-DF2 its top was over 0.1 eV lower (about 14% of a typical barrier) in 24, and that much higher in 11. Only 10 of the lower ones were converged saddles that lead to the products, and those were at most 0.5 eV lower.", "As a test of the program alone, VASP made r²SCAN+rVV10 single points on the same structures for 1099 steps of smaller fragments without spin. Its barriers differed from our DFT code's by a mean 0.004 eV (0.6% of their mean size), and by at most 0.03."], "outcome": "The top is a saddle that was converged on DFT's forces, with a negative curvature along its mode. DFT relaxations from its two sides gave the structures before and after it. Those could stop at 0.05 eV/Å, so either may be a shelf and no true minimum.", "top_above_the_reactants_eV": {"rev-vdW-DF2": 0.11, "r²SCAN+rVV10": 0.09, "optB88-vdW": 0.1, "RPBE": 0.08, "range": "0.03 eV, of values near zero (0.02 eV without RPBE)"}, "reaction_energy_eV": {"rev-vdW-DF2": 0.05, "r²SCAN+rVV10": -0.02, "optB88-vdW": 0.06, "RPBE": -0.19, "range": "0.25 eV, of values near zero (0.08 eV without RPBE)", "signs": "differ, but only by RPBE's"}, "rates": {"about": "By transition-state theory, at kT/h over the highest in free energy of the top and the two sides, with no tunnelling, diffusion or count of equivalent paths. Where two fragments meet, a constant is per site, and is to be multiplied by both coverages. The adsorbate's atoms vibrate harmonically on a rigid slab, with imaginary modes and those under 50 cm⁻¹ raised to that, which understates the entropy of what is loosely bound.", "°C": [200, 300, 400], "forward": {"rev-vdW-DF2_zero_point_change_to_the_top_eV": -0.02, "rev-vdW-DF2_prefactor_over_the_top_at_300_°C_per_s": "4.4e+12", "log10_rate_constant_per_s": {"rev-vdW-DF2": [11.7, 11.9, 12.0], "r²SCAN+rVV10": [11.9, 12.1, 12.2], "optB88-vdW": [11.7, 11.9, 12.0], "RPBE": [12.0, 12.1, 12.2], "range": [0.3, 0.2, 0.2], "range_without_RPBE": [0.2, 0.2, 0.2]}}, "backward": {"rev-vdW-DF2_zero_point_change_to_the_top_eV": -0.01, "rev-vdW-DF2_prefactor_over_the_top_at_300_°C_per_s": "1.4e+12", "log10_rate_constant_per_s": {"rev-vdW-DF2": [11.6, 11.7, 11.8], "r²SCAN+rVV10": [11.1, 11.3, 11.4], "optB88-vdW": [11.7, 11.8, 11.9], "RPBE": [9.4, 9.9, 10.2], "range": [2.3, 1.9, 1.7], "range_without_RPBE": [0.6, 0.5, 0.5]}}}, "in_rev-vdW-DF2": {"apart": {"Rh(CH2CHCCH2)(Cp)*": "Rh to 3 Rh; C to 1 Rh (×3); C to 2 Rh", "Rh(Cp)*": "Rh to 3 Rh", "CH2CHCCH2*": "C to 1 Rh (×3); C to 3 Rh"}, "along_the_path": {"before": {"eV_against_the_top_on_the_structures_mesh": -0.04, "parting_Rh1–C5_Å": 2.21, "bonded": "Rh to 3 Rh; C to 1 Rh (×4)"}, "top": {"eV_against_the_top_on_the_structures_mesh": 0.0, "parting_Rh1–C5_Å": 2.56, "bonded": "Rh to 3 Rh; C to 1 Rh (×3); C to 2 Rh"}, "after": {"eV_against_the_top_on_the_structures_mesh": -0.1, "parting_Rh1–C5_Å": 3.47, "bonded": "Rh to 4 Rh; C to 1 Rh (×3); C to 3 Rh"}}, "at_the_top": {"bonds_to_the_slab_Å": {"Rh1–Rh(s)": [2.55, 2.59, 2.67], "C2–Rh(s)": [2.13], "C5–Rh(s)": [2.02, 2.53], "C6–Rh(s)": [2.18], "C8–Rh(s)": [2.12]}, "own_bonds_Å": {"C2–C5": 1.45, "C5–C6": 1.45, "C6–C8": 1.47, "Rh1–C11": 2.18, "Rh1–C13": 2.22, "C11–C13": 1.44, "Rh1–C15": 2.24, "C13–C15": 1.43, "Rh1–C17": 2.22, "C15–C17": 1.44, "Rh1–C19": 2.19, "C11–C19": 1.43, "C17–C19": 1.43}, "bader_charge_e": -0.02, "bader_charges_e": {"Rh1": 0.31, "C2": -0.11, "C5": -0.19, "C6": -0.08, "C8": -0.12, "C11": -0.08, "C13": -0.07, "C15": -0.07, "C17": -0.08, "C19": -0.07}, "work_function_eV": {"clean": 5.42, "with_it": 4.43}, "d_band_centre_of_the_bonded_atoms_when_clean_eV": -1.77, "largest_move_of_a_slab_atom_Å": 0.12, "wavenumbers_cm-1": "78i 44 47 70 92 120 137 157 190 295 308 325 346 378 409 443 490 525 536 547 617 666 784 788 798 799 809 821 882 884 886 911 955 985 990 1006 1036 1038 1085 1099 1113 1180 1242 1328 1328 1337 1376 1395 1397 1402 2931 2938 2943 3017 3033 3129 3134 3143 3147 3155", "structure_Å": "Rh1 0.00 0.00 2.11; C2 -3.32 -0.85 2.14; H3 -3.29 0.21 2.41; H4 -4.02 -1.44 2.77; C5 -2.06 -1.49 1.80; C6 -1.85 -2.89 2.11; H7 -2.61 -3.39 2.73; C8 -0.50 -3.47 2.10; H9 -0.45 -4.49 2.50; H10 0.29 -2.82 2.50; C11 1.53 0.69 3.50; H12 2.54 0.94 3.17; C13 1.08 -0.60 3.95; H14 1.70 -1.49 4.02; C15 -0.30 -0.49 4.28; H16 -0.94 -1.30 4.63; C17 -0.72 0.86 4.03; H18 -1.72 1.26 4.17; C19 0.42 1.59 3.55; H20 0.43 2.64 3.26; Rh(s) -1.27 -0.91 0.04; Rh(s) 1.43 -0.93 0.06; Rh(s) 0.07 1.45 0.02; Rh(s) -3.98 -0.91 0.11; Rh(s) -2.60 -3.28 0.09; Rh(s) 0.09 -3.32 0.07"}}, "notes": ["Whatever has over nine atoms other than H is in a wider cell than the rest. Each energy is taken against its own cell's clean slab."], "run_times": ["a search for a fragment's poses with the learned potential PET-MAD (120 atoms): 2,382 s on 16 vCPUs (Intel Xeon).", "a search for a step's saddles with the learned potential PET-MAD (120 atoms): 1,420 s on 16 vCPUs (Intel Xeon).", "rev-vdW-DF2 search for a saddle and its ends in our DFT code, with the learned potential PET-MAD choosing the steps, 2 runs (120 atoms): 885 to 1,802 s each on 16 vCPUs (AMD EPYC, Intel Xeon).", "rev-vdW-DF2 relaxation of a slab in our DFT code (100 atoms): 59 s on 16 vCPUs (AMD EPYC).", "rev-vdW-DF2 single point on a slab in our DFT code, with a search for lower electronic states, 3 runs (100 to 120 atoms): 37 to 1,257 s each on 16 vCPUs (AMD EPYC, Intel Xeon).", "r²SCAN+rVV10 single point on a slab in our DFT code, with a search for lower electronic states, 2 runs (100 to 120 atoms): 352 to 766 s each on 16 vCPUs (AMD EPYC, Intel Xeon).", "optB88-vdW single point on a slab in our DFT code, with a search for lower electronic states, 2 runs (100 to 120 atoms): 75 to 286 s each on 16 vCPUs (AMD EPYC, Intel Xeon).", "RPBE single point on a slab in our DFT code, with a search for lower electronic states, 2 runs (100 to 120 atoms): 57 to 84 s each on 16 vCPUs (AMD EPYC).", "searches for saddles and their ends with a learned potential, and not DFT (120 atoms): 14 s on one shared H100.", "rev-vdW-DF2 force constants of an adsorbate by finite differences in our DFT code, 4 runs (120 atoms): 1,040 to 1,922 s each on 16 vCPUs (AMD EPYC, Intel Xeon)."]}